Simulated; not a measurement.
{"formula": "SrLa2ThN4", "space_group": "Fmm2", "property": "effective masses", "method": {"name": "r²SCAN without spin–orbit coupling or phonons, as the bare bands' conductivity masses, averaged over each edge's carriers at 300 K", "program": "The DFT code and BoltzTraP2 26.3.1", "known_error": "We have no test on the bands of thorium, whose masses depend strongly on the functional."}, "notes": ["A carrier's mass is the harmonic mean over directions.", "The distance to the next band is the least at one k-point, among the states within 0.1 eV of the edge.", "In reality an actinide's 5f bands are much changed by spin–orbit coupling and by correlation, which are left out, so the figures for any edge that is made of them are only a rough guide.", "Coordinates of k are in the reciprocal axes of the conventional cell.", "The remaining notes are on the crystal's structure and ground state.", "With spin–orbit coupling a gap in r²SCAN is usually too narrow, so it needn't be nearer the real one than the gap without."], "caution": "Some of these results are doubtful; see the notes after them.", "structure": {"cell": {"a": 7.476, "b": 10.611, "c": 7.463}, "sites": [["Sr", "4a", 0, 0, 0], ["La", "8b", 0.25, 0.25, 0.2467], ["Th", "4a", 0, 0, 0.4914], ["N", "8c", 0, 0.2265, 0.5168], ["N", "8d", 0.2364, 0, 0.2706]], "relaxed_in": "r²SCAN", "starting_structure": "a calculated one, made by putting other elements into a structure from the Materials Project or the Crystallography Open Database and relaxing it with the learned potential PET-OMat"}, "values": {"electron_mass_mₑ": 0.95, "electron_masses_by_direction_mₑ": {"along c": 0.81, "along a": 0.82, "along b": 1.4}, "electron_density_of_states_mass_mₑ": 1.1, "effective_density_of_conduction_states_at_300_K_per_cm3": 2.8e+19, "conduction_bottom_at": "zone-boundary point k = (0, 1, 0)", "distance_to_the_next_conduction_band_eV": 0.39, "hole_mass_mₑ": 0.8, "hole_masses_by_direction_mₑ": {"along b": 0.58, "along a": 0.97, "along c": 1.0}, "hole_density_of_states_mass_mₑ": 1.7, "effective_density_of_valence_states_at_300_K_per_cm3": 5.4e+19, "valence_top_at": "Γ", "distance_to_the_next_valence_band_eV": 0.0}, "ground_state": {"method": "r²SCAN", "program": "dft", "energy_above_hull_meV_per_atom": 22, "magnetic_order": "none"}, "notes_on_the_results": {"notes": ["HSE06 puts the valence top at zone-boundary point k = (0, 1, 0), so the holes' masses may differ from these.", "With spin–orbit coupling the valence top is at a point near k = (0, 0.92, 0), so the holes' masses may differ from these.", "The remaining notes are on the crystal's structure and ground state.", "At its size, the gap in r²SCAN is typically 20 to 40% too narrow, by our tests, and can be under half the real one."]}, "run_times": {"this_property": ["r²SCAN single point with band energies, 2 runs (8 atoms, 144 k-points): 11 s (bands at 72 k-points) and 12 s (bands at 79 k-points) on 4 vCPUs (AMD EPYC).", "r²SCAN single point with band energies, 4 runs (8 atoms, 144 k-points): from 12 s (bands at 258 k-points) to 18 s (bands at 320 k-points) on 16 vCPUs (Intel Xeon), summing to 60 s.", "BoltzTraP2, band interpolation and Boltzmann transport (8 atoms, 8 bands, 645 irreducible k-points): 25 s on 4 vCPUs (AMD EPYC).", "Together these used 19 vCPU-minutes."]}}